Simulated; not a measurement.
{"formula": "Ba4Eu4Zn3PtO15", "space_group": "P6_3mc", "property": "relaxed structure and formation energy", "method": {"name": "r²SCAN", "program": "our DFT code", "known_error": "On oxides and halides in our tests, it missed measured formation enthalpies by 0.07 eV per atom and volumes by 1% on average. Its competing phases and elements may have used any of our builds. Put on one zero, their energies agreed within 0.13 meV per atom in nine of ten, but about one magnetic run in fifty ended in another state."}, "notes": ["A learned potential took the relaxation's first steps, and DFT finished it. No distortion of lower symmetry was looked for, except any that an order of spins or orbitals brings, so the crystal may be unstable against one.", "The values with spin–orbit coupling rest on a further run, with no atom moved and the spins started along c. All the others leave it out. In our tests on six compounds, our DFT code and VASP differed by 0.01 eV per atom on average in the coupling's effect on the formation energy.", "The hull is built from a list of measured and predicted phases of these elements, in the same method. Most of those were relaxed by a learned potential and then loosely by DFT, which in a few left the potential's cell as it was.", "In our tests the cohesive energies of 22 transition metals missed by 0.4 eV per atom on average, and a compound carries its elements' errors in proportion.", "A label such as Ba1 counts that element's sites, in the structure's order.", "Our list of phases has no other structure of this formula, so none was compared.", "r²SCAN puts Eu's filled 4f levels too high, which narrows the gap of a compound of divalent Eu or closes it, and its volume can be 5% too small. It also binds trivalent Eu too weakly, by about 0.6 eV for each Eu atom beyond its usual error, in our test against measurement.", "Its band edges weren't searched for again with spin–orbit coupling, so its gap with that may be too wide. Its two gaps alone don't show whether spin–orbit coupling has inverted the bands.", "Beside the open 4f shell of trivalent Ce, Eu or Yb, the gap in r²SCAN usually opens at the 4f levels, and was 4 to 8 times too narrow in our tests on five oxides.", "r²SCAN can choose the wrong magnetic order, or give one to a crystal that really has none."], "caution": "Some of these results are doubtful; see the notes after them.", "structure": {"cell": {"a": 11.644, "c": 6.744}, "sites": [["Ba", "2b", "1/3", "2/3", 0], ["Ba", "6c", 0.1714, 0.8286, 0.3245], ["Eu", "2a", 0, 0, 0.5012], ["Eu", "6c", 0.4791, 0.5209, 0.6745], ["Zn", "6c", 0.1721, 0.8279, 0.8379], ["Pt", "2b", "1/3", "2/3", 0.4805], ["O", "6c", 0.0837, 0.9163, 0.7342], ["O", "6c", 0.2509, 0.7491, 0.653], ["O", "6c", 0.4162, 0.5838, 0.3195], ["O", "12d", 0.0572, 0.3961, 0.9663]], "relaxed_in": "r²SCAN", "before_relaxation": {"source": "a measured one from the Crystallography Open Database", "space_group": "P6_3mc", "cell": {"a": 11.654, "c": 6.778}, "sites": [["Ba", "2b", "1/3", "2/3", 0], ["Ba", "6c", 0.1709, 0.8291, 0.3207], ["Eu", "2a", 0, 0, 0.4967], ["Eu", "6c", 0.4781, 0.5219, 0.6632], ["Zn", "6c", 0.1729, 0.8271, 0.8357], ["Pt", "2b", "1/3", "2/3", 0.4786], ["O", "6c", 0.0847, 0.9153, 0.7399], ["O", "6c", 0.2518, 0.7482, 0.6502], ["O", "6c", 0.4168, 0.5832, 0.3205], ["O", "12d", 0.0581, 0.399, 0.9658]]}}, "values": {"formation_energy_eV_per_atom": -2.501, "energy_above_hull_meV_per_atom": 7, "cohesive_energy_eV_per_atom": 5.08, "band_gap_eV": 0.12, "gap_is_direct": false, "least_direct_gap_eV": 0.14, "density_g_per_cm3": 7.5, "volume_Å3_per_atom": 14.66, "magnetic_order": "ferromagnetic", "kind_of_order_is_decided_in_this_method": false, "net_moment_μB_per_formula_unit": 24.0, "formation_energy_with_spin_orbit_eV_per_atom": -2.513, "band_gap_with_spin_orbit_eV": 0.06, "dimensions_of_bonding": 3, "is_polar": true, "nearest_neighbours_Å": {"Zn–O": 1.92, "Pt–O": 1.99, "Eu–O": 2.31, "Ba–O": 2.73}, "neighbours": {"Ba1": "12 O (3 at 2.73, 3 at 2.87 and 6 at 3.19 Å) [BaO₁₂ cuboctahedron]", "Ba2": "10 O at 2.74 to 3.28 Å and 1 Zn at 3.28 Å", "Eu1": "6 O (3 at 2.31 and 3 at 2.47 Å) [EuO₆ octahedron, angles 73 to 104°]", "Eu2": "8 O at 2.31 to 2.71 Å", "Zn": "4 O (1 at 1.92, 2 at 1.93 and 1 at 2.02 Å) [ZnO₄, with angles of 94, 115, 117 and 120°]", "Pt": "6 O (3 at 1.99 and 3 at 2.03 Å) [PtO₆ octahedron]", "O1 and O4": "1 Zn at 1.92 to 1.93 Å, 2 Eu at 2.31 to 2.51 Å and 3 Ba at 2.81 to 3.28 Å", "O2": "1 Zn at 2.02 Å, 1 Pt at 2.03 Å (Zn–O–Pt 177°), 2 Eu at 2.56 Å and 2 Ba at 2.74 and 2.87 Å", "O3": "1 Pt at 1.99 Å, 2 Eu at 2.33 and 2.71 Å and 3 Ba (1 at 2.73 and 2 at 2.83 Å)"}, "shortest_distances_of_other_pairs_Å": {"Eu–Pt": 3.22, "Ba–Pt": 3.24, "Eu–Zn": 3.3, "Eu–Eu": 3.37, "Ba–Eu": 3.66, "Ba–Ba": 3.93}, "lowest_mixture_of_other_formulas": [{"formula": "Ba2Eu2ZnPtO8", "space_group": "Pnma", "share_of_atoms": 0.518, "formation_energy_eV_per_atom": -2.419, "structure_is_from": "the Materials Project"}, {"formula": "Ba5Eu8Zn4O21", "space_group": "I4/m", "share_of_atoms": 0.352, "formation_energy_eV_per_atom": -2.762, "structure_is_from": "the Materials Project"}, {"formula": "BaZnO2", "space_group": "P3_121", "share_of_atoms": 0.111, "formation_energy_eV_per_atom": -2.263, "structure_is_from": "the Materials Project"}, {"formula": "ZnO", "space_group": "P6_3mc", "share_of_atoms": 0.018, "formation_energy_eV_per_atom": -1.636, "structure_is_from": "the Materials Project"}], "energy_above_that_mixture_meV_per_atom": 7}, "measured": ["Measured at an unlisted temperature: a = 11.654 Å and c = 6.778 Å (Zeitschrift für Naturforschung B 53, 628, 1998; COD 2002157). The relaxed volume is 0.7% smaller. In the measured cell, the relaxed fractional coordinates put every atom within 0.07 Å of its measured place.", "Measured: volume 14.76 Å³/atom (diffraction)."], "notes_on_the_results": {"notes": ["Through its 12 O, Ba1 shares faces with 3 Ba, 6 Eu, 3 Zn and 2 Pt, and corners with 9 Ba and 3 Eu. Through its 10 O, Ba2 shares faces with 1 Ba, 5 Eu and 1 Pt, edges with 4 Ba, 1 Eu and 4 Zn, and corners with 7 Ba and 3 Eu. Through its 6 O, Eu1 shares faces with 3 Ba and 2 Eu, edges with 3 Ba, and corners with 3 Ba and 6 Zn. Through its 8 O, Eu2 shares faces with 6 Ba, 2 Eu and 1 Pt, edges with 2 Zn, and corners with 3 Ba, 2 Eu, 2 Zn and 1 Pt. Through its 4 O, Zn shares a face with 1 Ba, edges with 4 Ba and 2 Eu, and corners with 4 Eu and 1 Pt. Through its 6 O, Pt shares faces with 5 Ba and 3 Eu, and corners with 3 Eu and 3 Zn.", "The formation energy is relative to bcc Ba, distorted bcc Eu (antiferromagnetic in r²SCAN), hcp Zn, fcc Pt and O₂ molecules.", "The relaxed crystal is itself among the listed phases, one from the Materials Project, and the Materials Project or the COD lists a sample in its space group.", "Its Eu has a moment of about 6 μB, which marks it as trivalent, or nearly so. The real trivalent ion has no moment in its ground state, since its orbital moment, which is left out here, cancels its spin. r²SCAN also puts its one empty majority-spin 4f level at or just above the Fermi level, which closes any real gap or makes it far too narrow.", "The magnetic order is undecided, since an order that lay near or below parallel spins in rougher runs has no final run on this structure.", "A distortion to a lower symmetry shifts atoms by up to 0.04 Å, which is averaged out in the structure that is given. Before that averaging, half of Eu1 has 6 O at 2.29 to 2.50 Å and half has 6 O at 2.28 to 2.49 Å.", "The band gap is indirect, from L to Γ. Both edges of the gap belong to the majority spin. The least direct gap within one spin lies at L."]}, "run_times": {"relaxation_and_ground_state": ["The learned potential PET-OMat, first guess at the structure, which DFT may not use (54 atoms): 14 s on 4 vCPUs (AMD EPYC).", "Our DFT code, r²SCAN single point, 7 runs (54 atoms, spin-polarised): from 12 min (16 k-points) to 50 min (96 k-points, light settings) on 4 vCPUs, summing to 3.7 h.", "Our DFT code, r²SCAN single point (54 atoms, 45 k-points, spin-polarised, light settings): 3.6 min on 16 vCPUs (AMD EPYC).", "Our DFT code, r²SCAN single point, 2 runs (54 atoms, spin-polarised): 19 s (45 k-points, light settings) and 55 s (200 k-points) on one H100 GPU.", "Our DFT code, r²SCAN relaxation (54 atoms, 96 k-points, spin-polarised, 9 steps): 2.6 min on one H100 GPU.", "Our DFT code, r²SCAN single point, 5 runs (54 atoms, 45 k-points, spin-polarised, light settings): 6 to 9 s each on one H100 GPU, summing to 37 s.", "Our DFT code, r²SCAN single point, 17 runs (54 atoms, 45 k-points, spin-polarised, light settings): 2.8 to 8.1 min each on 4 vCPUs, summing to 81 min.", "Our DFT code, r²SCAN single point, 8 runs (spin-polarised): from 2.6 min (54 atoms, 45 k-points, light settings) to 4.7 min (108 atoms, 48 k-points) on 16 vCPUs, summing to 29 min.", "Our DFT code, r²SCAN relaxation, 3 runs (54 atoms, spin-polarised): from 11 s (45 k-points, 5 steps) to 13 s (45 k-points, 6 steps) on one H100 GPU, summing to 36 s.", "Our DFT code, r²SCAN relaxation (108 atoms, 16 k-points, spin-polarised, 5 steps): 3.5 min on 16 vCPUs (AMD EPYC).", "Our DFT code, r²SCAN single point with band energies (54 atoms, 96 k-points, bands at 62 k-points, spin-polarised): 10 min on 16 vCPUs (Intel Xeon Platinum 8488C).", "Our DFT code, r²SCAN single point with band energies (54 atoms, 96 k-points, bands at 15 k-points, spin-polarised): 11 s on one H100 GPU.", "Our DFT code, r²SCAN single point with band energies (54 atoms, 18 k-points, bands at 18 k-points, spin-polarised): 9.8 min on 4 vCPUs (Intel Xeon Platinum 8259CL).", "Our DFT code, r²SCAN+SOC single point with band energies (54 atoms, 18 k-points, bands at 18 k-points): 12 s on one H100 GPU.", "Together these used 33 vCPU-hours and 5.4 min of an H100."]}}